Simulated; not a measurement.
{"formula": "NH4CuWSe4", "space_group": "P1", "property": "effective masses", "method": {"name": "r²SCAN+rVV10 without spin–orbit coupling or phonons, as the bare bands' conductivity masses, averaged over each edge's carriers at 300 K", "program": "The DFT code and BoltzTraP2 26.3.1", "known_error": "In our tests against HSE06 with spin–orbit coupling, r²SCAN's mean masses were 8% off for the electrons of 12 semiconductors and 13% off for the holes of nine, which were mostly too light."}, "notes": ["A carrier's mass is the harmonic mean over directions.", "The distance to the next band is the least at one k-point, among the states within 0.1 eV of the edge.", "Spin–orbit coupling on its heavy atoms can change the masses markedly.", "Coordinates of k are in the reciprocal axes of the conventional cell.", "The remaining notes are on the crystal's structure and ground state.", "r²SCAN+rVV10 puts Cu's and Ag's filled d levels too high, so such a compound's gap is typically 0.6 to 1.1 eV too narrow, and can close."], "structure": {"cell": {"a": 5.543, "b": 6.445, "c": 6.51, "alpha": 81.28, "beta": 64.89, "gamma": 64.72}, "sites": [["N", "1a", 0, 0, 0], ["H", "1a", 0.0264, 0.8452, 0.079], ["H", "1a", 0.0703, 0.0914, 0.061], ["H", "1a", 0.1193, 0.9682, 0.8269], ["H", "1a", 0.7841, 0.0942, 0.0322], ["Cu", "1a", 0.2478, 0.5054, 0.5001], ["W", "1a", 0.7472, 0.5057, 0.5009], ["Se", "1a", 0.1913, 0.4157, 0.18], ["Se", "1a", 0.3886, 0.8238, 0.4212], ["Se", "1a", 0.6247, 0.19, 0.5822], ["Se", "1a", 0.7836, 0.5964, 0.817]], "relaxed_in": "r²SCAN+rVV10", "starting_structure": "a calculated one from the Open Quantum Materials Database"}, "values": {"electron_mass_mₑ": 2.1, "electron_masses_by_direction_mₑ": {"at 23° from the normal to the bc plane": 1.7, "at 15° from the normal to the ab plane": 2.2, "at 18° from b": 2.8}, "electron_density_of_states_mass_mₑ": 2.5, "effective_density_of_conduction_states_at_300_K_per_cm3": 9.8e+19, "conduction_bottom_at": "zone-boundary point k = (0, 0.5, −0.5)", "distance_to_the_next_conduction_band_eV": 0.2, "hole_mass_mₑ": 1.5, "hole_masses_by_direction_mₑ": {"at 15° from a": 0.71, "at 20° from [01−1]": 2.2, "at 14° from [1−1−1]": 8.2}, "hole_density_of_states_mass_mₑ": 2.4, "effective_density_of_valence_states_at_300_K_per_cm3": 9.5e+19, "valence_top_at": "zone-boundary point k = (0.5, 0.5, 0)", "distance_to_the_next_valence_band_eV": 0.23}, "ground_state": {"method": "r²SCAN+rVV10", "program": "dft", "energy_above_hull_meV_per_atom": 0, "magnetic_order": "none"}, "run_times": {"this_property": ["r²SCAN+rVV10 single point with band energies, 5 runs (11 atoms, 4×4×4 k-mesh): from 13 s (bands at 265 k-points) to 46 s (bands at 295 k-points) on 16 vCPUs, summing to 1.8 min.", "r²SCAN+rVV10 single point with band energies (11 atoms, 4×4×4 k-mesh, bands at 1 k-point): 17 s on 4 vCPUs (AMD EPYC).", "BoltzTraP2, band interpolation and Boltzmann transport (11 atoms, 4 bands, 690 irreducible k-points): 14 s on 4 vCPUs (AMD EPYC).", "Together these used 30 vCPU-minutes."]}}